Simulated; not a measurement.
{"solid": "Mo3Si", "about": "A candidate conductor for atomic layer deposition. It was relaxed from a database's structure, with no shaking. No other forms were searched, so this needn't be the lowest or the usual one.", "method": "Plane-wave PAW DFT, with no Hubbard U or spin–orbit coupling. rev-vdW-DF2 made the structures, and the other functionals are single points on those. Each energy had a search for lower electronic states, and is extrapolated to no smearing. optB88-vdW is close kin to rev-vdW-DF2, so their agreement shows little, and RPBE has no dispersion, which leaves layered and molecular crystals strained or unbound. Every functional's thermal terms come from rev-vdW-DF2's harmonic phonons (by phonopy), at a fixed volume, with no electronic, magnetic or configurational entropy. Melting, sublimation and other changes of phase are ignored.", "lab_check": "Against 26 measured enthalpies of formation of silicides and aluminides, the mean absolute error was 0.032 eV an atom (5.9% of the mean size) in rev-vdW-DF2, 0.046 (8.6%) in r²SCAN+rVV10, 0.049 (9.1%) in optB88-vdW and 0.026 (4.8%) in RPBE. In rev-vdW-DF2, 226 differences between them of over 0.1 eV an atom (0.29 on average) were 15% off, and 100% had the right sign. So rev-vdW-DF2 met our pass mark (0.07 eV an atom and 15%, with differences under 50% off and 85% right in sign). Other solids weren't checked.", "formation_in_eV_an_atom": {"from": "solid Mo and solid Si", "static_energy": {"rev-vdW-DF2": -0.301, "r²SCAN+rVV10": -0.342, "optB88-vdW": -0.249, "RPBE": -0.311}, "agreement_on_that": "The methods agree on the sign, and range over 0.09 eV an atom, or 31% of their mean.", "enthalpy_at_298_K": {"rev-vdW-DF2": -0.301, "r²SCAN+rVV10": -0.342, "optB88-vdW": -0.249, "RPBE": -0.311}, "free_energy_at_200_°C": {"rev-vdW-DF2": -0.298, "r²SCAN+rVV10": -0.339, "optB88-vdW": -0.246, "RPBE": -0.308}, "free_energy_at_300_°C": {"rev-vdW-DF2": -0.298, "r²SCAN+rVV10": -0.339, "optB88-vdW": -0.245, "RPBE": -0.307}, "free_energy_at_400_°C": {"rev-vdW-DF2": -0.297, "r²SCAN+rVV10": -0.338, "optB88-vdW": -0.245, "RPBE": -0.307}}, "in_rev-vdW-DF2": {"space_group": "Pm-3n (223)", "volume_in_Å³_an_atom": 14.63, "shortest_distances_in_Å": {"Mo–Mo": 2.446, "Mo–Si": 2.734}, "structure": {"cell": {"a_Å": 4.891, "b_Å": 4.891, "c_Å": 4.891, "alpha": 90.0, "beta": 90.0, "gamma": 90.0}, "fractional_positions": "Si 0.5000 0.5000 0.5000; Si 0.0000 0.0000 0.0000; Mo 0.0000 0.5000 0.2500; Mo 0.0000 0.5000 0.7500; Mo 0.5000 0.7500 0.0000; Mo 0.5000 0.2500 0.0000; Mo 0.7500 0.0000 0.5000; Mo 0.2500 0.0000 0.5000"}, "phonons": {"atoms_in_the_supercell": 72, "highest_in_cm⁻¹_with_no_LO–TO_splitting": 347, "zero_point_energy_in_eV_an_atom": 0.042, "entropy_at_298_K_in_J/K_a_mole_of_formula_units": 103.0}}, "relaxed_in_each_other_functional": {"r²SCAN+rVV10": {"volume_changes_by_percent": -1.0}, "optB88-vdW": {"volume_changes_by_percent": 1.3}, "RPBE": {"volume_changes_by_percent": 2.2}}, "run_times": ["rev-vdW-DF2 relaxation of a crystal (8 atoms): 6 s on 16 vCPUs (AMD EPYC).", "rev-vdW-DF2 single point, with a search for lower electronic states (8 atoms): 12 s on 16 vCPUs (AMD EPYC).", "r²SCAN+rVV10 single point, with a search for lower electronic states (8 atoms): 29 s on 16 vCPUs (AMD EPYC).", "optB88-vdW single point, with a search for lower electronic states (8 atoms): 12 s on 16 vCPUs (AMD EPYC).", "RPBE single point, with a search for lower electronic states (8 atoms): 10 s on 16 vCPUs (AMD EPYC).", "rev-vdW-DF2 forces for phonopy's finite displacements, in the DFT code (72 atoms): 485 s on 16 vCPUs (AMD EPYC).", "r²SCAN+rVV10 relaxation of a crystal (8 atoms): 6 s on 16 vCPUs (AMD EPYC).", "optB88-vdW relaxation of a crystal (8 atoms): 7 s on 16 vCPUs (AMD EPYC).", "RPBE relaxation of a crystal (8 atoms): 6 s on 16 vCPUs (AMD EPYC)."]}